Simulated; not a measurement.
{"formula": "GaAlAs2", "space_group": "R3m", "property": "point defect", "of": {"defect": "Eu on Ga's site"}, "method": {"name": "HSE06 supercell at one k-point, with the atoms held where r²SCAN left them after a search in PBEsol, and corrected for its size", "program": "VASP 6.6.1, with our DFT code for the band gap and the permittivities, and pydefect 0.10.1 for the correction", "known_error": "Levels of a 4f shell weren't checked against measurement, but in r²SCAN Eu's lay 1.1 and 2.9 eV nearer the valence band, in two crystals, than an empirical model of spectra puts them."}, "notes": ["Charges from +2 to −4 were calculated, in a supercell of 48 atoms whose images lie 10.6 Å apart. There, at one mean-value k-point, away from Γ, VASP relaxed 22 defect structures with PBEsol, and then, with r²SCAN, the best at each charge that the defect held. A relaxation stops, often at its first step in the second functional, once it is predicted to gain under 4 meV more in the first or 8 meV in the second, and that gain is counted. One that runs out of steps may have up to 50 meV left. The size correction (after Kumagai and Oba) uses a static permittivity of 11.7 to 11.8 by axis.", "Where Eu has a partly filled d or f shell, its levels are less sure, since its structures and spins are r²SCAN's, and a hybrid too can misplace such a shell. Spin–orbit coupling is left out, though it is strong in the f shell of Eu.", "Each charge's spin was set by Hund's rule. An electron that might trap itself beside it wasn't sought. Only the nearest neighbours are listed, so longer bonds may be left out.", "The remaining notes are on the crystal's structure and ground state.", "The gap in r²SCAN is typically 20 to 30% too narrow, by our tests."], "caution": "Some of these results are doubtful; see the notes after them.", "structure": {"cell": {"a": 4.012, "c": 19.652}, "sites": [["Ga", "3a", 0, 0, 0], ["Al", "3a", 0, 0, 0.4995], ["As", "3a", 0, 0, 0.125], ["As", "3a", 0, 0, 0.6247]], "relaxed_in": "r²SCAN", "starting_structure": "a calculated one from the Materials Project"}, "values": {"host_band_gap_eV": 1.72, "stable_charges": null, "transition_levels": [{"charges": "+1/0", "above_valence_band_eV": null, "below_conduction_band_eV": null}, {"charges": "0/-1", "above_valence_band_eV": 0.82, "below_conduction_band_eV": 0.9}]}, "ground_state": {"method": "r²SCAN", "program": "our DFT code", "energy_above_hull_meV_per_atom": 3, "magnetic_order": "none"}, "notes_on_the_results": {"notes": ["VASP then ran HSE06 on three of the defect's structures and on the perfect cell, with the atoms held. Those are the states that were stable in r²SCAN or might become so, and the hybrid hasn't tested any other charge. The valence-band top is the perfect cell's highest level, moved by r²SCAN's step from its k-point to the true top, and the gap of 1.7 eV is HSE06's by our DFT code.", "A carrier is widely spread in the hybrid. In so small a cell its exchange with itself and the size correction then make its level too deep, so that isn't settled.", "As the Fermi level rises through the gap, the defect's charge seems to go from +1 to 0, then −1. (+1/0) isn't settled, and came out 0.21 eV above the valence-band top and 1.51 eV below the conduction-band bottom. (0/−1) lies 0.82 eV above the valence-band top and 0.90 eV below the conduction-band bottom.", "Counting from the valence-band top, the study from r²SCAN's energies, in the same gap, has (0/−1) at 1.00 eV.", "At a charge of 0, with six unpaired electrons and 94% of the atoms' spin on one Eu, it has 4 As at 2.75 to 2.93 Å, where Ga had 4 As at 2.46 Å, and lies 0.8 Å off the site, and 2 As atoms have moved 0.6 to 0.7 Å away from the defect's site. At a charge of −1, with seven unpaired electrons and 99% of the atoms' spin on one Eu, it has 4 As at 2.78 to 2.81 Å, where Ga had 4 As at 2.46 Å, and lies 0.4 Å off the site. At a charge of +1, with seven unpaired electrons and 97% of the atoms' spin on one Eu, it has 4 As at 2.73 to 2.95 Å, where Ga had 4 As at 2.46 Å, and lies 0.9 Å off the site, and 2 As atoms have moved 0.6 to 0.7 Å away from the defect's site.", "At a charge of +1 a carrier has a wide orbital, which in so small a cell gains up to 0.12 eV too much by exchange with itself, so it may be bound that much less."]}, "run_times": {"this_property": ["Our DFT code, r²SCAN single point (4 atoms, 108 k-points): 4 s on 4 vCPUs (AMD EPYC).", "Our DFT code, HSE06 single point with band energies (4 atoms, 196 k-points, bands at 1 k-point): 27 s on 16 vCPUs (AMD EPYC).", "Our DFT code, r²SCAN single point with band energies (4 atoms, 196 k-points, bands at 4 k-points): 8 s on 4 vCPUs (AMD EPYC).", "Our DFT code, r²SCAN DFPT Γ-point phonons, permittivity and Born charges with their ground state (4 atoms, 256 k-points, 864-point k-mesh for the density and further k-points of its own for the field's response): 47 s on 4 vCPUs (AMD EPYC 9R45).", "pydefect, finite-size charge corrections, 27 runs: 2 to 4 s each on 4 vCPUs, summing to 60 s.", "Its runs, timed or not, include those on the perfect crystal, and the semilocal search for the defect's structures."]}}